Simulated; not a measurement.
{"material": "Nb₅Si₃ on β-Ga₂O₃(001)", "family": "contacts to zinc oxide and gallium oxide", "design": {"semiconductor": "beta-Ga2O3", "face": "(001)", "contact": "Nb5Si3"}, "name": "Nb₅Si₃ on β-Ga₂O₃(001)", "semiconductor": "beta-Ga2O3", "semiconductor_face": "(001)", "contact": "Nb5Si3", "contact_structure": "relaxed from COD 1528784", "contact_space_group": "I4/mcm", "spin": "none, so any magnetic order is left out", "terminating_element": null, "segregated_element": null, "method": "Periodic cells of alternating semiconductor and contact, each with two interfaces and its own orientation of the contact, which takes the strain. The learned potential PET-MAD chose each cell's endings and arrangement. The DFT code then relaxed all but the semiconductor's middle in r²SCAN (PAW, 480 eV). A barrier joins r²SCAN's Fermi level to the bulk's HSE06 band edges through the electrostatic potential in that middle. It and the interface energy are means of the cell's two interfaces. The interface energy is against the bulk semiconductor and the strained contact, whose strain energy is the learned potential's, at the chemical potentials given, which are in the middle of any range that is left free, and against the pure element for any added atoms. That with no reservoir has each cell at the potentials that favour it least, of those that the two crystals allow. A relaxation has settled once its forces are under 0.12 eV/Å and the next step promises under 0.03 eV, or once they are under 0.35 eV/Å and two steps have gained under 0.03 eV.", "check_against_measurements": {"summary": "This method failed its comparison with measurements on such contacts. Against published electron barriers of 28 contacts on ZnO and β-Ga₂O₃, it was 0.57 eV off (root mean square), and 0.28 eV too low on average. The difference between two contacts was 0.75 eV off, which is worse than the 0.25 eV of predicting none, as it makes barriers vary with the metal far more than measured ones do. Compounds and interface energies are unchecked. That comparison came before the search was made to favour stoichiometric faces, and a rerun of most of its cases was still worse than predicting none. The calculated gaps of ZnO and β-Ga₂O₃ are only 2.50 and 4.19 eV, against a measured 3.35 (as quoted in Allen's thesis, University of Canterbury, 2008) and 4.88 (as quoted by Mock et al., Physical Review B 96, 245205, 2017), so hole barriers are probably too low. So these values are this method's, and aren't known to be a real contact's.", "properties": {}}, "notes": ["with one cell, the barrier is that of the arrangement found, and another search could give a different one", "every interface is clean and at 0 K; the search lets the outer 3 to 4 Å of each crystal mix, which for a reactive metal can take up most or all of the contact, as that may be only 11 Å thick", "the search is short and can miss the lowest arrangement, and the barriers have no image lowering or band bending", "the k-mesh is shifted to leave out the zone's centre, so states at a band's very edge aren't sampled; a negative barrier means that the Fermi level lies in the band, and its size is rough", "in choosing the cells, any more or less O than a stoichiometric face has was priced at whichever end of the semiconductor's range of chemical potentials favours it least"], "caution": "Some of these results are doubtful; see the notes after them.", "electron_barrier_eV": 0.0, "hole_barrier_eV": 4.18, "hse06_band_gap_eV": 4.19, "interface_energy_J_per_m2": 1.62, "interface_energy_with_no_reservoir_J_per_m2": 1.67, "values_are": "means over the cells", "cells_without_a_result": 0, "barrier_standard_error_eV": 0.27, "barrier_standard_error_is": "from the 0.27 eV by which such a contact's cells usually scatter", "chemical_potentials_against_the_elements_eV": {"Ga": -2.61, "O": -1.74, "Nb": -0.59, "Si": -0.98}, "cells": [{"contact_face": "(110)", "contact_strains_percent": [3.1, -2.1], "area_angstrom2": 55.9, "formula": "Ga48Nb34O72Si20", "electron_barrier_eV": 0.0, "hole_barrier_eV": 4.18, "interface_energy_J_per_m2": 1.62, "k_mesh": [4, 4, 1], "largest_force_eV_per_angstrom": 0.084, "relaxation_settled": true, "thickest_mixed_layer_angstrom": 0.0, "contact_atoms": 54, "contact_atoms_over_3.6_angstrom_from_the_semiconductors": 38, "structure_from_the_learned_potential": {"lattice_angstrom": [[4.557, 6.128, 0.0], [-4.557, 6.128, 0.0], [-1.516, 3.183, 38.612]], "species": ["Nb", "Nb", "Si", "Si", "Nb", "Nb", "Nb", "Nb", "Si", "Nb", "Nb", "Si", "Si", "Nb", "Nb", "O", "O", "O", "Ga", "Ga", "Ga", "O", "O", "O", "Ga", "Ga", "Ga", "O", "O", "O", "O", "O", "O", "Ga", "Ga", "Ga", "O", "O", "O", "Ga", "Ga", "Ga", "O", "O", "O", "O", "O", "O", "Ga", "Ga", "Ga", "O", "O", "O", "Ga", "Ga", "Ga", "O", "O", "O", "O", "O", "O", "Ga", "Ga", "Ga", "O", "O", "O", "Ga", "Ga", "Ga", "O", "O", "O", "O", "O", "O", "Ga", "Ga", "Ga", "O", "O", "O", "Ga", "Ga", "Ga", "O", "O", "O", "O", "O", "O", "Ga", "Ga", "Ga", "O", "O", "O", "Ga", "Ga", "Ga", "O", "O", "O", "O", "O", "O", "Ga", "Ga", "Ga", "O", "O", "O", "Ga", "Ga", "Ga", "O", "O", "O", "O", "O", "O", "Ga", "Ga", "Ga", "O", "O", "O", "Ga", "Ga", "Ga", "O", "O", "O", "Nb", "Nb", "Si", "Si", "Nb", "Nb", "Si", "Nb", "Nb", "Nb", "Nb", "Si", "Si", "Nb", "Nb", "Si", "Nb", "Nb", "Si", "Nb", "Nb", "Si", "Si", "Nb", "Nb", "Nb", "Nb", "Si", "Si", "Nb", "Nb", "Si", "Nb", "Nb", "Si", "Nb", "Nb", "Si", "Si"], "cartesian_positions_angstrom": [[3.043, 7.468, -15.448], [-1.514, 4.937, -15.426], [0.77, 6.245, -14.672], [-3.799, 6.243, -14.672], [0.729, 3.115, -14.672], [0.796, 9.243, -14.671], [3.043, 4.986, -13.93], [-1.514, 7.463, -13.899], [-1.515, 3.067, -13.406], [-0.06, 5.055, -12.471], [-2.966, 5.053, -12.467], [-0.331, 9.35, -12.41], [1.86, 3.223, -12.41], [-0.001, 1.246, -12.294], [1.529, 7.373, -12.29], [3.042, 6.445, -10.93], [0.202, 6.304, -10.798], [-3.237, 6.307, -10.799], [-1.52, 3.575, -10.465], [1.508, 3.349, -10.104], [0.014, 9.474, -10.104], [-0.081, 2.337, -10.038], [1.601, 8.461, -10.034], [-1.519, 8.446, -9.691], [-1.521, 6.576, -9.539], [-0.057, 0.461, -9.429], [1.572, 6.589, -9.425], [-1.519, 4.745, -8.896], [1.552, 4.69, -8.829], [-0.034, 10.818, -8.83], [-3.068, 6.747, -8.143], [0.029, 6.747, -8.142], [3.038, 6.745, -8.115], [-0.004, 4.854, -7.43], [-3.035, 4.854, -7.43], [3.038, 4.816, -7.368], [0.01, 2.931, -7.22], [1.509, 9.059, -7.219], [-1.519, 9.055, -7.069], [0.005, 8.068, -6.794], [-3.044, 8.068, -6.794], [3.038, 8.124, -6.807], [-1.52, 5.188, -6.289], [0.01, 11.336, -6.275], [1.509, 5.208, -6.275], [3.038, 7.628, -5.061], [0.006, 7.596, -5.042], [-3.046, 7.596, -5.043], [-1.519, 4.751, -4.484], [0.0, 10.878, -4.484], [1.519, 4.751, -4.484], [-1.519, 9.885, -4.196], [0.0, 3.757, -4.196], [1.519, 9.885, -4.196], [-1.519, 7.976, -3.866], [0.0, 1.848, -3.866], [1.519, 7.976, -3.866], [-1.519, 6.085, -3.178], [0.0, 12.213, -3.178], [1.519, 6.085, -3.178], [3.038, 8.141, -2.462], [0.0, 8.141, -2.462], [-3.038, 8.141, -2.462], [3.038, 6.251, -1.775], [0.0, 6.251, -1.775], [-3.038, 6.251, -1.775], [3.038, 4.341, -1.445], [0.0, 4.341, -1.445], [-3.038, 4.341, -1.445], [-1.519, 3.348, -1.156], [0.0, 9.476, -1.156], [1.519, 3.348, -1.156], [-1.519, 6.604, -0.616], [0.0, 0.476, -0.616], [1.519, 6.604, -0.616], [-1.519, 2.88, 0.616], [0.0, 9.008, 0.616], [1.519, 2.88, 0.616], [-1.519, 6.136, 1.156], [0.0, 0.008, 1.156], [1.519, 6.136, 1.156], [3.038, 5.143, 1.445], [0.0, 5.143, 1.445], [-3.038, 5.143, 1.445], [-1.519, 9.361, 1.775], [0.0, 3.233, 1.775], [1.519, 9.361, 1.775], [-1.519, 7.471, 2.462], [0.0, 1.343, 2.462], [1.519, 7.471, 2.462], [-1.519, 3.399, 3.178], [0.0, 9.527, 3.178], [1.519, 3.399, 3.178], [3.038, 7.636, 3.866], [0.0, 7.636, 3.866], [-3.038, 7.636, 3.866], [3.038, 5.727, 4.196], [0.0, 5.727, 4.196], [-3.038, 5.727, 4.196], [-1.519, 4.734, 4.484], [0.0, 10.861, 4.484], [1.519, 4.734, 4.484], [-1.512, 8.016, 5.043], [-0.007, 1.888, 5.043], [1.519, 7.984, 5.062], [-1.509, 4.277, 6.276], [-0.01, 10.405, 6.276], [1.519, 4.297, 6.289], [1.521, 7.488, 6.807], [-0.004, 1.416, 6.794], [-1.512, 7.544, 6.794], [-3.037, 6.557, 7.066], [-0.009, 6.553, 7.218], [3.05, 6.553, 7.219], [-3.038, 4.668, 7.368], [3.034, 4.631, 7.431], [0.004, 4.631, 7.431], [1.52, 8.869, 8.112], [-0.03, 2.738, 8.14], [-1.488, 8.866, 8.14], [0.035, 10.922, 8.83], [-1.552, 4.794, 8.831], [1.521, 4.74, 8.896], [0.056, 9.023, 9.424], [-1.573, 2.895, 9.426], [1.519, 2.909, 9.54], [-3.035, 7.165, 9.685], [0.083, 7.148, 10.033], [2.962, 7.146, 10.035], [-1.506, 6.139, 10.102], [-0.007, 12.266, 10.102], [1.521, 5.909, 10.463], [-0.192, 3.177, 10.793], [-1.314, 9.307, 10.797], [1.527, 9.165, 10.924], [0.018, 8.241, 12.291], [-1.519, 2.108, 12.292], [-4.216, 6.251, 12.406], [-1.848, 6.253, 12.408], [0.076, 4.428, 12.466], [2.976, 4.426, 12.472], [1.525, 6.416, 13.405], [-3.031, 8.146, 13.892], [-3.032, 4.494, 13.936], [3.771, 6.372, 14.668], [-0.722, 6.37, 14.668], [-0.757, 3.239, 14.672], [-0.751, 9.365, 14.676], [1.526, 4.551, 15.424], [1.527, 8.143, 15.446], [-3.034, 6.326, 15.779], [-1.515, 4.505, 16.974], [0.005, 10.633, 16.975], [2.706, 6.334, 16.991], [0.013, 2.039, 16.975], [-1.515, 8.162, 16.975], [0.345, 6.331, 16.991], [-3.033, 6.332, 18.165], [1.527, 8.143, 18.533], [1.526, 4.525, 18.531], [3.804, 6.333, 19.305], [-0.754, 6.333, 19.305], [-0.753, 9.398, 19.306], [-0.753, 3.269, 19.306], [-3.03, 8.14, 20.081], [-3.031, 4.525, 20.077], [1.524, 6.332, 20.446], [3.041, 4.502, 21.636], [0.008, 4.503, 21.636], [-1.851, 6.335, 21.619], [0.011, 8.163, 21.636], [3.045, 8.159, 21.636], [-4.212, 6.333, 21.62], [1.525, 6.339, 22.834]]}, "structure_relaxed_in_r2scan": {"lattice_angstrom": [[4.557, 6.128, 0.0], [-4.557, 6.128, 0.0], [-1.516, 3.211, 38.659]], "species": ["Nb", "Nb", "Si", "Si", "Nb", "Nb", "Nb", "Nb", "Si", "Nb", "Nb", "Si", "Si", "Nb", "Nb", "O", "O", "O", "Ga", "Ga", "Ga", "O", "O", "O", "Ga", "Ga", "Ga", "O", "O", "O", "O", "O", "O", "Ga", "Ga", "Ga", "O", "O", "O", "Ga", "Ga", "Ga", "O", "O", "O", "O", "O", "O", "Ga", "Ga", "Ga", "O", "O", "O", "Ga", "Ga", "Ga", "O", "O", "O", "O", "O", "O", "Ga", "Ga", "Ga", "O", "O", "O", "Ga", "Ga", "Ga", "O", "O", "O", "O", "O", "O", "Ga", "Ga", "Ga", "O", "O", "O", "Ga", "Ga", "Ga", "O", "O", "O", "O", "O", "O", "Ga", "Ga", "Ga", "O", "O", "O", "Ga", "Ga", "Ga", "O", "O", "O", "O", "O", "O", "Ga", "Ga", "Ga", "O", "O", "O", "Ga", "Ga", "Ga", "O", "O", "O", "O", "O", "O", "Ga", "Ga", "Ga", "O", "O", "O", "Ga", "Ga", "Ga", "O", "O", "O", "Nb", "Nb", "Si", "Si", "Nb", "Nb", "Si", "Nb", "Nb", "Nb", "Nb", "Si", "Si", "Nb", "Nb", "Si", "Nb", "Nb", "Si", "Nb", "Nb", "Si", "Si", "Nb", "Nb", "Nb", "Nb", "Si", "Si", "Nb", "Nb", "Si", "Nb", "Nb", "Si", "Nb", "Nb", "Si", "Si"], "cartesian_positions_angstrom": [[3.04, 7.47, -15.46], [-1.517, 4.928, -15.463], [0.77, 6.227, -14.71], [-3.805, 6.226, -14.71], [0.723, 3.103, -14.678], [0.8, 9.232, -14.678], [3.04, 4.984, -13.993], [-1.518, 7.423, -13.909], [-1.517, 3.04, -13.402], [-0.102, 5.082, -12.49], [-2.932, 5.082, -12.49], [-0.34, 9.332, -12.423], [1.862, 3.203, -12.423], [0.005, 1.177, -12.314], [1.517, 7.306, -12.314], [3.04, 6.497, -10.848], [0.187, 6.295, -10.759], [-3.223, 6.295, -10.759], [-1.518, 3.552, -10.408], [1.523, 3.337, -10.11], [-0.002, 9.465, -10.11], [-0.072, 2.356, -9.968], [1.594, 8.484, -9.968], [-1.518, 8.433, -9.636], [-1.518, 6.563, -9.611], [-0.058, 0.48, -9.424], [1.579, 6.608, -9.424], [-1.518, 4.766, -8.842], [1.561, 4.694, -8.811], [-0.041, 10.822, -8.811], [-3.095, 6.756, -8.11], [0.058, 6.756, -8.11], [3.039, 6.755, -8.081], [-0.004, 4.882, -7.435], [-3.034, 4.882, -7.435], [3.039, 4.828, -7.384], [0.008, 2.962, -7.144], [1.512, 9.09, -7.144], [-1.519, 9.072, -7.014], [0.006, 8.08, -6.799], [-3.044, 8.08, -6.799], [3.039, 8.134, -6.804], [-1.519, 5.215, -6.261], [0.005, 11.341, -6.254], [1.515, 5.213, -6.254], [3.038, 7.644, -5.038], [0.008, 7.618, -5.024], [-3.046, 7.618, -5.023], [-1.519, 4.751, -4.484], [0.0, 10.878, -4.484], [1.519, 4.751, -4.484], [-1.519, 9.885, -4.196], [0.0, 3.757, -4.196], [1.519, 9.885, -4.196], [-1.519, 7.976, -3.866], [0.0, 1.848, -3.866], [1.519, 7.976, -3.866], [-1.519, 6.085, -3.178], [0.0, 12.213, -3.178], [1.519, 6.085, -3.178], [3.038, 8.141, -2.462], [0.0, 8.141, -2.462], [-3.038, 8.141, -2.462], [3.038, 6.251, -1.775], [0.0, 6.251, -1.775], [-3.038, 6.251, -1.775], [3.038, 4.341, -1.445], [0.0, 4.341, -1.445], [-3.038, 4.341, -1.445], [-1.519, 3.348, -1.156], [0.0, 9.476, -1.156], [1.519, 3.348, -1.156], [-1.519, 6.604, -0.616], [0.0, 0.476, -0.616], [1.519, 6.604, -0.616], [-1.519, 2.88, 0.616], [0.0, 9.008, 0.616], [1.519, 2.88, 0.616], [-1.519, 6.136, 1.156], [0.0, 0.008, 1.156], [1.519, 6.136, 1.156], [3.038, 5.143, 1.445], [0.0, 5.143, 1.445], [-3.038, 5.143, 1.445], [-1.519, 9.361, 1.775], [0.0, 3.233, 1.775], [1.519, 9.361, 1.775], [-1.519, 7.471, 2.462], [0.0, 1.343, 2.462], [1.519, 7.471, 2.462], [-1.519, 3.399, 3.178], [0.0, 9.527, 3.178], [1.519, 3.399, 3.178], [3.038, 7.636, 3.866], [0.0, 7.636, 3.866], [-3.038, 7.636, 3.866], [3.038, 5.727, 4.196], [0.0, 5.727, 4.196], [-3.038, 5.727, 4.196], [-1.519, 4.734, 4.484], [0.0, 10.861, 4.484], [1.519, 4.734, 4.484], [-1.511, 7.994, 5.023], [-0.007, 1.866, 5.023], [1.519, 7.968, 5.038], [-1.514, 4.27, 6.253], [-0.004, 10.397, 6.253], [1.52, 4.268, 6.26], [1.52, 7.476, 6.803], [-0.004, 1.402, 6.798], [-1.513, 7.53, 6.798], [-3.037, 6.538, 7.013], [-0.007, 6.521, 7.144], [3.047, 6.521, 7.144], [-3.037, 4.654, 7.382], [3.035, 4.6, 7.434], [0.005, 4.6, 7.434], [1.521, 8.855, 8.08], [-0.056, 2.726, 8.109], [-1.46, 8.854, 8.109], [0.044, 10.915, 8.81], [-1.559, 4.787, 8.81], [1.521, 4.717, 8.841], [0.062, 9.002, 9.423], [-1.577, 2.874, 9.423], [1.522, 2.918, 9.61], [-3.036, 7.177, 9.634], [0.076, 7.125, 9.967], [2.968, 7.124, 9.968], [-1.52, 6.144, 10.108], [0.007, 12.272, 10.108], [1.522, 5.929, 10.408], [-0.183, 3.185, 10.756], [-1.33, 9.312, 10.756], [1.522, 9.113, 10.846], [0.0, 8.3, 12.311], [-1.511, 2.172, 12.311], [-4.211, 6.273, 12.42], [-1.857, 6.272, 12.42], [0.109, 4.395, 12.488], [2.938, 4.395, 12.488], [1.524, 6.437, 13.399], [-3.034, 8.181, 13.907], [-3.034, 4.492, 13.991], [3.764, 6.374, 14.674], [-0.716, 6.374, 14.674], [-0.764, 3.25, 14.707], [-0.746, 9.377, 14.707], [1.524, 4.548, 15.46], [1.524, 8.134, 15.457], [-3.034, 6.35, 15.804], [-1.529, 4.514, 16.998], [0.019, 10.642, 16.998], [2.708, 6.344, 17.005], [0.017, 2.048, 17.005], [-1.527, 8.176, 17.006], [0.34, 6.344, 17.005], [-3.033, 6.333, 18.186], [1.524, 8.153, 18.541], [1.524, 4.536, 18.543], [3.803, 6.343, 19.328], [-0.754, 6.343, 19.328], [-0.755, 9.407, 19.328], [-0.754, 3.279, 19.328], [-3.033, 8.149, 20.113], [-3.033, 4.532, 20.116], [1.524, 6.352, 20.471], [3.031, 4.51, 21.651], [0.017, 4.51, 21.651], [-1.849, 6.342, 21.651], [0.02, 8.171, 21.658], [3.029, 8.171, 21.658], [-4.217, 6.342, 21.651], [1.524, 6.336, 22.852]]}}], "notes_on_the_results": {"notes": ["at electron barriers under 0.31 eV the Fermi level is inside r²SCAN's own conduction band, whose electrons may hold the barrier up", "the search could add or remove atoms at the chemical potentials given, as if from a reservoir, and the interface energy includes what that gained; had the two crystals been their only source, with pure elements left over, the same cells would give 1.67 J/m², or less if those elements reacted in turn", "the valence edge is the highest level on the k-mesh, without spin–orbit coupling, so the gap and the hole barrier may be a little over this method's converged values"]}, "run_times": ["structure search with the learned potential PET-MAD (174 atoms): 771 s on 16 vCPUs (AMD EPYC).", "r²SCAN relaxation (174 atoms): 190 s on 16 vCPUs (Intel Xeon).", "r²SCAN single point (174 atoms): 1,603 s on 16 vCPUs (Intel Xeon)."]}